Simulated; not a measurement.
{"formula": "ZrP2S8", "space_group": "P-4n2", "property": "refractive index and optical absorption", "method": {"name": "r²SCAN+rVV10 by independent particles, moved to HSE06's gap, without excitons, local fields, phonons or spin–orbit coupling", "program": "dft", "known_error": "In our tests on 54 crystals with direct gaps over 1.2 eV, it missed the refractive index measured below the gap by 3% on average, while Abbe numbers were about a quarter too high, and absorption near the edge was often only half the measured."}, "notes": ["The onsets share the error of HSE06's gap. In our tests on 150 semiconductors to which it gave 1 to 4 eV, HSE06 missed the measured gap by 0.3 eV on average, and was up to about 1 eV too narrow in ionic ones.", "The remaining notes are on the crystal's structure and ground state.", "The gap in r²SCAN+rVV10 is typically 20 to 30% too narrow, by our tests."], "values": {"refractive_index_at_long_wavelengths": 2.32, "electronic_permittivity": 5.39, "refractive_index_at_589_nm": 2.46, "refractive_index_at_589_nm_by_polarisation": {"across c": 2.5, "along c": 2.37}, "birefringence_at_long_wavelengths": 0.109, "birefringence_at_589_nm": 0.135, "abbe_number": null, "onset_of_direct_absorption_at_1_per_μm_eV": 2.68, "onset_above_band_gap_eV": 0.44, "onset_of_direct_absorption_at_10_per_μm_eV": 3.6, "direct_absorption_at_589_nm_per_μm": 0, "efficiency_of_an_ideal_solar_cell_0.5_μm_thick_by_direct_absorption_percent": 7.2}, "structure": {"cell": {"a": 12.437, "c": 7.184}, "sites": [["Zr", "4f", 0.0958, 0.4042, 0.25], ["P", "8i", 0.0743, 0.168, 0.0764], ["S", "8i", 0.0055, 0.7834, 0.3007], ["S", "8i", 0.0197, 0.8572, 0.8359], ["S", "8i", 0.0567, 0.5606, 0.4906], ["S", "8i", 0.1848, 0.2746, -0.0044]], "relaxed_in": "r²SCAN+rVV10", "starting_structure": "a guess, made by putting other elements into another crystal's structure, and relaxing or resizing it with learned potentials"}, "ground_state": {"method": "r²SCAN+rVV10", "program": "dft", "energy_above_hull_meV_per_atom": 3, "magnetic_order": "none"}, "notes_on_the_results": {"notes": ["Every transition is moved up by 0.64 eV, which makes the least direct gap 2.25 eV, as in HSE06. That is also its band gap.", "The transition across r²SCAN+rVV10's least direct gap, at Γ, is forbidden or nearly so: its Kane energy 2|p|²/m is under 0.01 eV. The first transition at that point whose mean Kane energy is 1 eV or more lies 1.41 eV higher.", "Direct absorption that is under 1 per μm, but can still matter in a thick piece, begins at the least direct gap of 2.25 eV.", "Some polarisation reaches 1 per μm at 2.65 eV, and at 2.81 eV all of them do, a spread of 0.16 eV. By axis, it is first reached at 2.81 eV across c and 2.65 eV along c.", "Up to 9 eV, the mean ε₂, smoothed by 0.1 eV, has peaks of 7.0 at 5.5 eV and 6.4 at 7.2 eV.", "The mean index rises by 0.1374 from 656 to 486 nm, for an Abbe number of 10.6, which doesn't count, since the crystal absorbs at or near those wavelengths.", "Sunlight (AM1.5G) offers 9.8 mA/cm² above the band gap of 2.25 eV, of which a film 500 nm thick on a mirror, with no reflection at its front, absorbs 4.1. With only the radiative loss of a perfect absorber with that gap, a film's efficiency would be 7.2%."]}, "run_times": {"this_property": ["HSE06 single point with band energies (44 atoms, 4 k-points, bands at 4 k-points): 38 s on 32 vCPUs (AMD EPYC).", "r²SCAN+rVV10 single point with independent-particle optics (44 atoms, 16 k-points, 361 bands, k·p interpolation between the k-points): 75 s on 16 vCPUs (AMD EPYC).", "r²SCAN+rVV10 single point with independent-particle optics (44 atoms, 16 k-points, 1 k-point for the optics, 96 empty bands): 58 s on 16 vCPUs (AMD EPYC).", "Together these used 56 vCPU-minutes."]}}